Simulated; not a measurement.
{"material": "amorphous La₇₁Hf₂₀Al₉ oxide", "family": "amorphous high-κ oxides", "design": {"base": "La", "second": "Al", "second_percent": 9, "third": "Hf", "third_percent": 20, "fourth": null, "fourth_percent": 0, "nitrogen": 0}, "nominal_atomic_percent": {"Al": 3.46, "Hf": 7.69, "La": 27.31, "O": 61.54}, "method": "One cell of this glass, which learned potentials quenched from the melt and DFT then relaxed. One cell's values scatter about the glass's. Springs kept the hot anions from pairing. So fast a quench leaves more disorder than a real glass has, and the composition may really crystallise or unmix. VASP then calculated the cells in r²SCAN+rVV10 at one k-point, without spin. A cell counts as relaxed if no force is over 0.15 eV/Å. A learned potential proposes how the ions follow a strain or a field, and directions in which it slides are pinned. That can leave one cell's modulus a fifth too high. The moduli are Voigt's averages, an upper bound. Neighbours are counted within 1.32 times the cation's usual distance to its three nearest anions, and their means are over the cations. The mean bond length averages each kind of bond's median. The formation energy is from the elements' crystals and molecules, whose runs had their own cutoff and k-meshes, with no correction. The electrons' responses are plain r²SCAN's. The spectrum is of independent electrons on a finer mesh, with the empty bands raised by HSE06's shift. Tauc's line is fitted where α is 30,000 to 200,000 per cm, and no gap is given where it ends well below the cells' lowest transitions. The index is at 633 nm, from ε∞ in a finite field, with that spectrum's dispersion.", "check_against_measurements": {"summary": "Against measurements on dense films and bulk glasses of oxides and oxynitrides, this method's mean error, and its root-mean-square error in a change, were: density 1% low and 5% (45 cases); Young's modulus 18% low and 21% (29 cases); index 1% high and 3% (34 cases); dielectric constant κ 3% low and 37% (76 cases); Tauc gap 13% low and 23% (31 cases, and 1 with no value). Over amorphous materials of all sorts, they were 1% high and 2% for 50 bond lengths, and 1% high and 13% for 53 coordination numbers. No formation energy or thermal conductivity was compared.", "properties": {"density": {"bar": "met", "least_change_taken_as_resolved": "12%"}, "Young's modulus": {"bar": "missed, with an error in a change of 21% (23% among films), against a bar of 11% and 64% for predicting no change", "least_change_taken_as_resolved": "26%"}, "refractive index": {"bar": "missed, with an error in a change of 4.1% among films, against a bar of 3.5% and 19% for predicting no change", "least_change_taken_as_resolved": "7%"}, "dielectric constant κ": {"bar": "missed, with an error in a change of 37% (45% among films), against a bar of 15% and 90% for predicting no change", "least_change_taken_as_resolved": "57%"}, "Tauc gap": {"bar": "missed, with an error in a change of 23%, against a bar of 9% and 39% for predicting no change", "least_change_taken_as_resolved": "26%"}, "mean bond length": {"bar": "missed, with an error in a change of 2.7% among films, against a bar of 2% and 22% for predicting no change", "least_change_taken_as_resolved": "4%"}, "mean coordination number": {"bar": "missed, with an error in a change of 13% (15% among films), against a bar of 10% and 69% for predicting no change", "least_change_taken_as_resolved": "17%"}}}, "known_limit": "In the comparison with measurements, five of nine films with much La or Zr had a calculated κ of 1.6 to 1.8 times the measured one, though two of LaLuO₃ had a third too little. So a rise in κ that comes from adding either may not be real.", "atoms_in_the_cell": {"Al": 4, "Hf": 7, "La": 28, "O": 62}, "density_g_per_cm3": 6.458, "youngs_modulus_gpa": 95.07, "mean_coordination": 6.179, "mean_bond_length_angstrom": 2.362, "formation_energy_ev_per_atom": -3.672, "bulk_modulus_gpa": 92.618, "shear_modulus_gpa": 35.77, "failures": [], "structure_from_the_learned_potential": {"cubic_cell_side_angstrom": 11.704, "positions_angstrom": {"Al": [[6.03, 9.062, 2.885], [10.577, 5.488, 10.902], [0.413, 5.237, 5.826], [10.502, 3.983, 8.113]], "Hf": [[9.054, 11.223, 6.994], [3.101, 0.728, 0.014], [0.6, 2.698, 4.14], [0.782, 0.047, 5.922], [4.708, 6.838, 9.488], [7.533, 5.294, 9.502], [11.634, 2.725, 1.235]], "La": [[0.176, 0.428, 9.683], [8.17, 3.257, 1.572], [4.948, 4.377, 0.267], [3.004, 9.948, 8.689], [0.244, 8.788, 0.693], [3.498, 5.262, 6.604], [6.539, 10.517, 10.141], [7.929, 7.304, 0.754], [5.734, 6.018, 3.607], [4.011, 2.703, 3.591], [4.623, 2.162, 8.922], [1.606, 11.272, 2.776], [1.598, 3.665, 10.087], [9.368, 11.379, 0.76], [1.969, 5.879, 2.922], [7.033, 3.733, 6.245], [9.761, 8.912, 9.452], [9.193, 1.491, 4.41], [9.253, 9.481, 3.732], [1.246, 6.968, 9.211], [3.73, 8.994, 4.948], [5.98, 0.367, 1.972], [3.758, 8.942, 0.601], [8.305, 1.838, 9.476], [0.013, 8.301, 5.954], [5.949, 0.184, 6.183], [7.402, 7.711, 6.696], [9.404, 5.658, 3.986]], "O": [[10.719, 4.425, 6.42], [2.994, 0.392, 9.679], [6.512, 3.485, 9.966], [2.892, 3.76, 8.294], [4.897, 8.751, 10.034], [3.347, 5.787, 10.484], [2.063, 8.036, 1.991], [5.277, 2.3, 6.776], [5.011, 4.371, 5.055], [7.595, 5.433, 2.208], [5.748, 7.756, 1.736], [11.279, 1.637, 5.574], [7.415, 9.938, 2.292], [8.719, 4.017, 8.347], [5.891, 5.798, 8.116], [10.619, 3.528, 3.051], [1.658, 4.181, 5.132], [9.714, 11.611, 8.88], [1.138, 1.759, 11.571], [4.356, 10.211, 6.809], [5.51, 1.052, 4.139], [7.548, 0.551, 11.345], [8.063, 11.012, 5.191], [11.225, 2.548, 8.885], [6.114, 8.372, 4.515], [8.318, 9.369, 11.201], [3.393, 6.765, 4.619], [1.583, 3.405, 2.488], [10.72, 10.657, 5.961], [7.477, 5.878, 5.357], [1.993, 1.215, 4.633], [3.448, 1.041, 1.981], [10.871, 7.231, 10.957], [8.096, 3.405, 4.231], [8.312, 1.033, 2.395], [2.075, 8.627, 10.56], [11.693, 4.551, 0.225], [3.633, 2.696, 11.096], [11.017, 10.187, 2.366], [1.196, 6.318, 6.917], [11.694, 1.227, 2.69], [9.995, 2.042, 0.277], [6.218, 6.196, 10.831], [11.015, 10.389, 10.985], [5.921, 2.778, 1.683], [0.013, 6.293, 4.465], [4.759, 11.178, 0.004], [1.53, 10.078, 4.985], [4.014, 4.951, 2.311], [4.51, 9.97, 2.881], [7.97, 9.783, 7.845], [11.251, 5.146, 9.274], [8.308, 1.401, 6.806], [2.031, 10.769, 0.601], [8.857, 5.17, 11.129], [8.359, 7.005, 8.774], [1.318, 11.473, 7.725], [6.384, 0.564, 8.707], [9.49, 7.529, 2.457], [3.455, 7.416, 8.006], [0.123, 8.675, 8.194], [9.459, 7.936, 5.545]]}}, "structure_relaxed_by_dft": {"cubic_cell_side_angstrom": 11.706, "positions_angstrom": {"Al": [[5.993, 9.066, 2.887], [10.583, 5.487, 10.88], [0.415, 5.201, 5.803], [10.488, 3.989, 8.098]], "Hf": [[9.038, 11.239, 7.03], [3.098, 0.736, 0.022], [0.622, 2.658, 4.08], [0.762, 0.047, 5.933], [4.718, 6.837, 9.469], [7.554, 5.317, 9.499], [11.623, 2.737, 1.201]], "La": [[0.157, 0.473, 9.711], [8.167, 3.237, 1.576], [4.991, 4.398, 0.272], [2.946, 9.955, 8.681], [0.237, 8.789, 0.693], [3.486, 5.233, 6.608], [6.535, 10.528, 10.142], [7.899, 7.311, 0.74], [5.732, 6.023, 3.613], [4.042, 2.708, 3.601], [4.657, 2.165, 8.963], [1.673, 11.233, 2.797], [1.642, 3.697, 10.126], [9.376, 11.382, 0.739], [1.986, 5.865, 2.916], [7.03, 3.76, 6.268], [9.788, 8.927, 9.445], [9.158, 1.517, 4.445], [9.214, 9.493, 3.75], [1.257, 6.946, 9.203], [3.754, 8.98, 5.006], [5.984, 0.364, 1.961], [3.753, 8.945, 0.573], [8.359, 1.875, 9.532], [0.029, 8.275, 5.948], [5.933, 0.204, 6.21], [7.423, 7.728, 6.708], [9.394, 5.673, 3.989]], "O": [[10.707, 4.418, 6.401], [3.042, 0.383, 9.689], [6.538, 3.502, 9.999], [2.907, 3.775, 8.327], [4.895, 8.743, 10.018], [3.361, 5.797, 10.492], [2.057, 7.998, 1.941], [5.257, 2.345, 6.806], [5.011, 4.382, 5.057], [7.53, 5.413, 2.145], [5.711, 7.766, 1.727], [11.274, 1.631, 5.508], [7.382, 9.939, 2.294], [8.706, 4.041, 8.33], [5.922, 5.813, 8.1], [10.578, 3.454, 2.998], [1.663, 4.145, 5.108], [9.674, 11.6, 8.927], [1.158, 1.787, 11.547], [4.392, 10.197, 6.865], [5.525, 1.047, 4.15], [7.525, 0.562, 11.378], [8.02, 10.99, 5.26], [11.124, 2.526, 8.878], [6.116, 8.379, 4.518], [8.325, 9.362, 11.19], [3.408, 6.771, 4.642], [1.552, 3.468, 2.442], [10.702, 10.676, 6.001], [7.482, 5.898, 5.353], [1.995, 1.197, 4.623], [3.455, 1.038, 1.984], [10.884, 7.228, 10.939], [8.073, 3.43, 4.222], [8.346, 1.013, 2.41], [2.069, 8.627, 10.567], [11.7, 4.565, 0.205], [3.651, 2.708, 11.123], [10.997, 10.175, 2.395], [1.181, 6.284, 6.909], [0.097, 1.213, 2.606], [10.004, 2.031, 0.19], [6.225, 6.223, 10.815], [11.035, 10.401, 10.991], [5.92, 2.761, 1.692], [0.022, 6.26, 4.439], [4.757, 11.175, 0.017], [1.539, 10.054, 5.055], [4.039, 4.94, 2.311], [4.468, 9.969, 2.907], [7.985, 9.76, 7.88], [11.26, 5.132, 9.26], [8.313, 1.423, 6.817], [2.024, 10.786, 0.599], [8.867, 5.174, 11.122], [8.408, 7.004, 8.773], [1.3, 11.546, 7.743], [6.416, 0.578, 8.71], [9.407, 7.526, 2.49], [3.447, 7.385, 7.992], [0.205, 8.694, 8.179], [9.478, 7.936, 5.55]]}}, "run_times": ["melt and quench on the learned potential PET-MAD-S 1.6 (with VASP's single points, to correct its pressure), 6 runs (99 to 104 atoms): 6,802 to 14,151 s each on 4 vCPUs (AMD EPYC).", "r²SCAN+rVV10 relaxation in VASP, 6 runs (99 to 104 atoms): 569 to 3,558 s each on 16 vCPUs (AMD EPYC, Intel Xeon).", "r²SCAN response to a field in VASP, 4 runs (99 to 104 atoms): 2,165 to 5,067 s each on 16 vCPUs (AMD EPYC, Intel Xeon).", "r²SCAN+rVV10 force constants in VASP, 4 runs (99 to 104 atoms): 2,942 to 4,269 s each on 16 vCPUs (AMD EPYC).", "r²SCAN+rVV10 elastic constants in VASP, 5 runs (99 to 104 atoms): 2,503 to 5,870 s each on 16 vCPUs (AMD EPYC, Intel Xeon).", "HSE06 levels in VASP, 4 runs (99 to 104 atoms): 331 to 640 s each on 16 vCPUs (AMD EPYC, Intel Xeon).", "r²SCAN optical spectrum in VASP, 4 runs (99 to 104 atoms): 1,076 to 2,355 s each on 16 vCPUs (AMD EPYC, Intel Xeon).", "r²SCAN response to a field in VASP (again, by damped steps, as the Born charges had missed their sum rule) (99 atoms): 4,880 s on 16 vCPUs (AMD EPYC).", "r²SCAN+rVV10 elastic constants in VASP, with no result: 5,540 s on 16 vCPUs (AMD EPYC)."]}